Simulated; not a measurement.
{"formula": "LiAl", "space_group": "Fd-3m", "property": "Seebeck coefficient against doping and temperature", "of": {"carriers": "holes"}, "method": {"name": "Boltzmann equation at a constant relaxation time, on r²SCAN's bands with spin–orbit coupling", "program": "The DFT code and BoltzTraP2 26.3.1", "known_error": "In our tests on six undoped semimetals at 300 K, it had the wrong sign in four, and missed the measured coefficients by 9 to 177 μV/K. In later tests with the DFT code on ScAs and WSi₂, whose bands overlap by over 1 eV, it had the right signs, and missed their small coefficients by up to 7 μV/K. Our only test on a doped crystal whose bands overlap by over 0.1 eV in r²SCAN was Cu₃SbSe₄, which is really a semiconductor, and there it missed measured coefficients by up to 340 μV/K."}, "notes": ["BoltzTraP2 interpolated the bands from 684 k-points that symmetry leaves distinct, and misses further points near the edges by about 5 meV.", "Each mass is that of one parabolic band with as many holes and the same conductivity or Seebeck coefficient. Those are of the holes alone, and count the undoped crystal's own among them.", "While one sign of carrier conducts, the coefficient depends on how the relaxation time changes with energy, and not on its length. The second set of values has scattering in proportion to the density of states, which in doped crystals missed measurements by more, nearly always falling short, and sometimes had the wrong sign. Among undoped semimetals it had the measured sign in CoSi, NbP, NbAs, TaAs and ScAs, but on r²SCAN's bands not in Fe₂VAl.", "Doping only moves the Fermi level in the static crystal's bands, which is crude at 10²¹ per cm³. Phonon drag and polarons are left out, and whether the crystal can be so doped or so heated isn't calculated."], "caution": "Some of these results are doubtful; see the notes after them.", "structure": {"origin_choice": 2, "cell": {"a": 6.343}, "sites": [["Li", "8a", 0.125, 0.125, 0.125], ["Al", "8b", 0.375, 0.375, 0.375]], "relaxed_in": "r²SCAN", "starting_structure": "a calculated one from the Materials Project"}, "values": {"net_doping_per_cm3": [1e+18, 1e+19, 1e+20, 1e+21], "seebeck_coefficient_microvolt_per_K": {"300 K": [-17, -17, -15, 14], "600 K": [-24, -23, -20, 20], "900 K": [-27, -27, -23, 20]}, "seebeck_coefficient_with_scattering_by_density_of_states_microvolt_per_K": {"300 K": [27, 28, 34, 27], "600 K": [60, 61, 64, 42], "900 K": [65, 65, 66, 47]}, "conductivity_over_relaxation_time_1e18_per_ohm_m_s": {"300 K": [140, 140, 130, 140], "600 K": [140, 140, 140, 150], "900 K": [160, 160, 160, 160]}, "undoped_seebeck_coefficient_microvolt_per_K": {"300 K": -17, "600 K": -24, "900 K": -27}, "undoped_seebeck_coefficient_with_scattering_by_density_of_states_microvolt_per_K": {"300 K": 27, "600 K": 60, "900 K": 65}, "undoped_conductivity_over_relaxation_time_1e18_per_ohm_m_s": {"300 K": 140, "600 K": 140, "900 K": 160}, "undoped_carriers_of_each_sign_per_cm3": {"300 K": 5.7e+20, "600 K": 6.2e+20, "900 K": 7.1e+20}, "fermi_level_below_the_valence_band_top_eV": {"300 K": [0.3, 0.3, 0.31, 0.44], "600 K": [0.31, 0.31, 0.32, 0.45], "900 K": [0.33, 0.33, 0.34, 0.47]}, "conductivity_mass_in_electron_masses": {"300 K": [0.18, 0.18, 0.18, 0.21], "600 K": [0.18, 0.18, 0.19, 0.21], "900 K": [0.2, 0.2, 0.2, 0.22]}, "seebeck_mass_in_electron_masses": {"300 K": [0.57, 0.57, 0.57, 0.6], "600 K": [0.59, 0.59, 0.59, 0.61], "900 K": [0.61, 0.61, 0.61, 0.63]}, "highest_power_factor_over_relaxation_time_1e10_W_per_m_K2_s": {"300 K": 2.9, "600 K": 5.8, "900 K": 6.7}, "doping_at_that_power_factor_per_cm3": {"300 K": 1e+21, "600 K": 1e+21, "900 K": 1e+21}, "seebeck_coefficient_at_that_power_factor_microvolt_per_K": {"300 K": 14, "600 K": 20, "900 K": 20}, "overlap_of_these_bands_eV": 0.4}, "ground_state": {"method": "r²SCAN", "program": "dft", "energy_above_hull_meV_per_atom": 0, "magnetic_order": "none"}, "notes_on_the_results": {"notes": ["The undoped crystal's own electrons and holes change the coefficient by 10 μV/K or more up to 10²⁰ per cm³ at 300 K, up to 10²¹ at 600 K and up to 10²¹ at 900 K, and the second set's often at heavier doping and lower temperature too. Those values, of which some even have their sign reversed, hang on the overlap, and on giving electrons and holes the same relaxation time. r²SCAN can close a real gap. HSE06 gives these bands no gap.", "The bands have an overlap of 0.40 eV, against an overlap of 0.40 eV without spin–orbit coupling. A narrow gap or an overlap can change much with the method, and these results with it.", "Within 0.3 eV of their top, the valence bands have maxima at a point near k = (0.12, 0.12, 0) (11 valleys), at Γ (one valley) and at Γ (one valley, 0.03 eV lower). Here k is in the reciprocal axes of the conventional cell. Valleys with a barrier of under 15 meV between them count as one.", "If the real crystal has a gap, even HSE06 may leave it too narrow or closed, since the structure was relaxed without one, which can move the bonds that set it.", "The undoped values hang on the overlap, and the coefficient above all on the assumption that electrons and holes have the same relaxation time. At 300, 600 and 900 K the two sets disagree even in its sign, so the bands alone don't settle it.", "The highest power factor is sought among the dopings of 10¹⁷ to 10²¹ per cm³ that give the coefficient the carriers' own sign, and leave the Fermi level within 0.5 eV of the overlap. At 300, 600 and 900 K it is still rising at one of those limits. At 300, 600 and 900 K its coefficient is under 100 μV/K in size, so the carriers' own conduction of heat would leave a poor thermoelectric."]}, "run_times": {"this_property": ["r²SCAN+SOC single point with band energies (4 atoms, 9×9×9 k-mesh, bands at 35 k-points): 8 s on 4 vCPUs (AMD EPYC).", "r²SCAN+SOC single point with band energies, 3 runs (4 atoms, 9×9×9 k-mesh): from 6 s (bands at 183 k-points) to 7 s (bands at 253 k-points) on 16 vCPUs (AMD EPYC), summing to 19 s.", "BoltzTraP2, band interpolation and Boltzmann transport (4 atoms, 6 bands, 684 irreducible k-points): 44 s on 4 vCPUs (AMD EPYC).", "BoltzTraP2, band interpolation and search for valleys (4 atoms, 6 bands, 684 irreducible k-points): 53 s on 4 vCPUs (AMD EPYC).", "Together these used 12 vCPU-minutes."]}}